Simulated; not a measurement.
{"formula": "Ti3Al2O", "space_group": "P4_132", "property": "Bader charges", "method": {"name": "r²SCAN, with Bader's analysis of the density", "program": "our DFT code", "known_error": "In our tests on over 100 crystals, our DFT code's and VASP's mean charges of an element differed by 0.01 e in the median, and by about 0.3 e at most, in perchlorates, where our DFT code's match a calculation with all the electrons."}, "notes": ["A Bader charge is not an oxidation state: in a salt it's usually smaller, and in an alloy it also counts how the atoms share the space.", "Our own script averages the atoms' charges, and gives any maximum of the density on a bond between two like atoms of a non-metal or metalloid to those atoms.", "Electrons between the atoms, as in an electride, count as an atom's unless the density has a maximum there."], "values": {"mean_charges_e": {"Ti": 0.99, "Al": -0.75, "O": -1.46}, "mean_basin_volumes_Å3": {"Ti": 11.7, "Al": 18.0, "O": 10.3}}, "structure": {"cell": {"a": 6.885}, "sites": [["Ti", "12d", 0.125, 0.2073, 0.4573], ["Al", "8c", 0.0719, 0.0719, 0.0719], ["O", "4a", 0.375, 0.375, 0.375]], "relaxed_in": "r²SCAN", "starting_structure": "a calculated one from the Alexandria database"}, "ground_state": {"method": "r²SCAN", "program": "our DFT code", "energy_above_hull_meV_per_atom": 0, "magnetic_order": "none"}, "run_times": {"this_property": ["Our DFT code, r²SCAN single point with Bader charges (24 atoms, 7×7×7 k-mesh): 60 s on 4 vCPUs (AMD EPYC)."]}}